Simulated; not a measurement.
{"formula": "Li2C2O2N8·4H2O", "space_group": "P-1", "property": "orbital make-up of the electronic states", "method": {"name": "r²SCAN+rVV10, with Löwdin's projections of the states", "program": "our DFT code", "known_error": "In our tests on 61 crystals, our DFT code and VASP agreed within 0.05 eV on a centre and 1 point on a share nine times in ten, but another choice of orbitals often changes a share by 10 to 60% of itself, and typically moves a centre by 0.1 eV, or by 0.3 for an early metal's d and 0.7 for a metal's p."}, "notes": ["Our DFT code projects the states on free atoms' orbitals, made orthogonal by Löwdin's method, and our own script averages over energy, so counts and shares are approximate.", "A shell's centre is the mean energy of the middle 80% of its filled states, over all its element's atoms, and its marks are the means around their 10% and 90% points. Its count includes its share of the bonds, so a formally empty shell has one too.", "Energies are from the valence-band top, and states are counted down to −12 eV. A shell may have gaps between its marks, so its centre is a mean and needn't be a level. Weight in a distant band can pull a mark far out, and the centre too.", "The shares of the highest filled and the lowest empty state are means over any states that are degenerate with them. Those within 0.3 eV can differ, since a flatter band nearby can outweigh that state.", "The rest of the states lies in shells that aren't named, such as most elements' outer s, or in no orbital, as between the atoms. Most metals' empty p shells aren't projected on, so their neighbours' counts and shares take in part of that weight.", "The remaining notes are on the crystal's structure and ground state.", "The gap in r²SCAN+rVV10 is typically 20 to 30% too narrow, by our tests."], "caution": "Some of these results are doubtful; see the notes after them.", "structure": {"cell": {"a": 5.161, "b": 6.332, "c": 8.255, "alpha": 106.91, "beta": 99.26, "gamma": 112.18}, "sites": [["Li", "2i", 0.1594, 0.3595, 0.4065], ["C", "2i", 0.0713, 0.924, 0.0037], ["O", "2i", 0.1892, 0.7273, 0.4972], ["O", "2i", 0.2227, 0.0335, 0.3181], ["O", "2i", 0.4361, 0.4491, 0.6596], ["N", "2i", 0.1057, 0.7719, 0.8684], ["N", "2i", 0.2036, 0.9164, 0.1554], ["N", "2i", 0.261, 0.6769, 0.9403], ["N", "2i", 0.3237, 0.762, 0.1136], ["H", "2i", 0.1728, 0.8263, 0.4278], ["H", "2i", 0.377, 0.527, 0.7583], ["H", "2i", 0.3956, 0.8159, 0.571], ["H", "2i", 0.4996, 0.6557, 0.297]], "relaxed_in": "r²SCAN+rVV10", "starting_structure": "a calculated one from the Materials Cloud three-dimensional crystals database, as copied in the data set Massive Atomic Diversity"}, "values": {"filled_shells": {"C 2p": {"electrons_per_atom": 2.1, "centre_eV": -5.63, "lower_mark_eV": -10.3, "upper_mark_eV": -1.0}, "O 2p": {"electrons_per_atom": 4.9, "centre_eV": -3.84, "lower_mark_eV": -7.7, "upper_mark_eV": -1.1}, "N 2p": {"electrons_per_atom": 2.9, "centre_eV": -4.6, "lower_mark_eV": -9.5, "upper_mark_eV": -1.2}, "H 1s": {"electrons_per_atom": 0.4, "centre_eV": -7.08, "lower_mark_eV": -8.3, "upper_mark_eV": -4.5}}, "shares_within_0.3_eV_of_the_valence_band_top_percent": {"O 2p": 52, "N 2p": 33, "C 2p": 13, "H 1s": 1, "the rest": 1}, "shares_within_0.3_eV_of_the_conduction_band_bottom_percent": {"N 2p": 60, "C 2p": 26, "O 2p": 10, "H 1s": 1, "the rest": 3}, "shares_of_the_highest_filled_state_percent": {"O 2p": 52, "N 2p": 34, "C 2p": 12, "the rest": 1}, "shares_of_the_lowest_empty_state_percent": {"N 2p": 60, "C 2p": 26, "O 2p": 9, "H 1s": 1, "the rest": 4}}, "ground_state": {"method": "r²SCAN+rVV10", "program": "our DFT code", "energy_above_hull_meV_per_atom": 313, "magnetic_order": "none"}, "notes_on_the_results": {"notes": ["What a shell has below the lowest energy that is counted, as in the 2s bands of N, O and F, is left out, so its count can be short. That limit may run through a band here, so the marks and centres of C 2p may depend on it."]}, "run_times": {"this_property": ["Our DFT code, r²SCAN+rVV10 single point with density of states (26 atoms, 120 k-points, 960-point k-mesh for the density of states): 49 s on 16 vCPUs (AMD EPYC)."]}}